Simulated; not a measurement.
{"formula": "Ni8RhPt2", "space_group": "C2/m", "property": "relaxed structure and formation energy", "method": {"name": "r²SCAN", "program": "dft", "known_error": "On magnetic metals in our tests, it missed measured formation enthalpies by 0.08 eV per atom and volumes by 2% on average. Its competing phases and elements may have used any of our builds. Put on one zero, their energies agreed within 0.13 meV per atom in nine of ten, but about one magnetic run in fifty ended in another state."}, "notes": ["A learned potential took the relaxation's first steps, and DFT finished it. No distortion of lower symmetry was looked for, except any that an order of spins or orbitals brings, so the crystal may be unstable against one.", "The values with spin–orbit coupling rest on a further run, with no atom moved and the spins started along c. All the others leave it out.", "The hull is built from a list of measured and predicted phases of these elements, in the same method. Most of those were relaxed by a learned potential and then loosely by DFT, which in a few left the potential's cell as it was.", "In our tests the cohesive energies of 22 transition metals missed by 0.4 eV per atom on average, and a compound carries its elements' errors in proportion.", "The states at the Fermi level are averaged over about 0.1 eV.", "A label such as Ni1 counts that element's sites, in the structure's order.", "The formation energy is relative to ferromagnetic fcc Ni, fcc Rh and fcc Pt.", "Our list of phases has no other structure of this formula, so none was compared.", "The magnetic orders were compared without spin–orbit coupling, which is strong on Rh, and can change which is lowest.", "r²SCAN can give a metal moments that are too large, or that the real one lacks, and can choose the wrong order."], "structure": {"cell": {"a": 13.017, "b": 3.636, "c": 5.729, "beta": 105.62}, "sites": [["Ni", "4i", 0.0862, 0, 0.4533], ["Ni", "4i", 0.1791, 0, 0.9104], ["Ni", "4i", 0.3656, 0, 0.8243], ["Ni", "4i", 0.4581, 0, 0.2749], ["Rh", "2a", 0, 0, 0], ["Pt", "4i", 0.2767, 0, 0.3554]], "relaxed_in": "r²SCAN", "before_relaxation": {"source": "a calculated one from the Alexandria database", "space_group": "C2/m", "cell": {"a": 13.137, "b": 3.673, "c": 5.789, "beta": 105.7}, "sites": [["Ni", "4i", 0.0865, 0, 0.453], ["Ni", "4i", 0.1792, 0, 0.9095], ["Ni", "4i", 0.3654, 0, 0.8244], ["Ni", "4i", 0.4581, 0, 0.2753], ["Rh", "2a", 0, 0, 0], ["Pt", "4i", 0.276, 0, 0.3555]]}}, "values": {"formation_energy_eV_per_atom": -0.048, "energy_above_hull_meV_per_atom": 18, "cohesive_energy_eV_per_atom": 4.96, "band_gap_eV": 0.0, "states_at_fermi_level_per_eV_per_atom": 1.1, "unenhanced_sommerfeld_coefficient_mJ_per_K2_per_mol_of_atoms": 2.6, "density_g_per_cm3": 12.24, "volume_Å3_per_atom": 11.87, "magnetic_order": "ferromagnetic", "kind_of_order_is_decided_in_this_method": true, "net_moment_μB_per_formula_unit": 8.18, "formation_energy_with_spin_orbit_eV_per_atom": -0.046, "band_gap_with_spin_orbit_eV": 0.0, "states_at_fermi_level_with_spin_orbit_per_eV_per_atom": 1.11, "dimensions_of_bonding": 3, "is_polar": false, "nearest_neighbours_Å": {"Ni–Ni": 2.44, "Ni–Pt": 2.52, "Ni–Rh": 2.52}, "neighbours": {"Ni1": "8 Ni at 2.44 to 2.60 Å, 1 Rh at 2.54 Å and 3 Pt (2 at 2.58 and 1 at 2.69 Å) [cuboctahedron]", "Ni2": "1 Rh at 2.52 Å, 3 Pt (1 at 2.52 and 2 at 2.54 Å) and 8 Ni (2 at 2.54, 3 at 2.57 and 3 at 2.60 Å) [cuboctahedron]", "Ni3": "7 Ni (1 at 2.51, 3 at 2.54 and 3 at 2.60 Å), 2 Rh at 2.54 Å and 3 Pt (2 at 2.60 and 1 at 2.62 Å) [cuboctahedron]", "Ni4": "9 Ni at 2.49 to 2.57 Å, 1 Pt at 2.53 Å and 2 Rh at 2.56 Å [cuboctahedron]", "Rh": "12 Ni (2 at 2.52, 6 at 2.54 and 4 at 2.56 Å) [cuboctahedron]", "Pt": "10 Ni at 2.52 to 2.69 Å and 2 Pt at 2.67 Å [cuboctahedron]"}, "shortest_distances_of_other_pairs_Å": {"Rh–Pt": 3.63, "Rh–Rh": 3.64}, "lowest_mixture_of_other_formulas": [{"formula": "Ni3Pt", "space_group": "Pm-3m", "share_of_atoms": 0.727, "formation_energy_eV_per_atom": -0.09, "structure_is_from": "the Materials Project"}, {"formula": "Ni4Rh", "space_group": "I4/m", "share_of_atoms": 0.227, "formation_energy_eV_per_atom": -0.002, "structure_is_from": "Alexandria"}, {"formula": "Rh", "share_of_atoms": 0.045}], "energy_above_that_mixture_meV_per_atom": 18}, "run_times": {"relaxation_and_ground_state": ["The learned potential PET-OMat, first guess at the structure, which DFT may not use (11 atoms): 13 s on 4 vCPUs (AMD EPYC).", "r²SCAN single point, 2 runs (11 atoms): 17 s (405 k-points, light settings) and 21 s (80 k-points, spin-polarised) on 4 vCPUs (Intel Xeon).", "r²SCAN single point, 14 runs (11 atoms): from 10 s to 75 s (both of those: 405 k-points, spin-polarised, light settings) on 16 vCPUs, summing to 5.5 min.", "r²SCAN relaxation, 2 runs (11 atoms, 336 k-points, 5 steps): 20 s (spin-polarised) and 32 s on 16 vCPUs.", "r²SCAN single point with band energies, 2 runs (11 atoms, 768 k-points, spin-polarised): 45 s (bands at 250 k-points) and 54 s (bands at 251 k-points) on 16 vCPUs (AMD EPYC).", "r²SCAN single point with density of states (11 atoms, 196 k-points, 1,568-point k-mesh for the density of states, spin-polarised): 33 s on 16 vCPUs (Intel Xeon).", "r²SCAN+SOC single point with density of states (11 atoms, 196 k-points, 1,568-point k-mesh for the density of states): 1.7 min on 16 vCPUs (AMD EPYC).", "Together these used 2.8 vCPU-hours."]}}